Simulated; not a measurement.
{"formula": "Li2CuP4O12", "space_group": "P-1", "property": "magnetic ground state among collinear orders", "method": {"name": "r²SCAN", "program": "dft", "known_error": "On insulators without a U in our tests, it told rightly whether a magnet has a net moment or is an antiferromagnet in 124 of 135, missed measured ordered moments by 0.4 μB on average, and gave an order to 9 of 22 that really have none. Its competing phases and elements may have used any of our builds. Put on one zero, their energies agreed within 0.13 meV per atom in nine of ten, but about one magnetic run in fifty ended in another state."}, "notes": ["The moments are spins alone, and a site's is that within a sphere whose radius is about 0.4 of its atom's shortest bond.", "A label such as O1 counts that element's sites, in the structure's order."], "caution": "Some of these results are doubtful; see the notes after them.", "values": {"magnetic_order": "ferromagnetic", "kind_of_order_is_decided_in_this_method": false, "net_moment_μB_per_formula_unit": 1.0, "magnetisation_T": 0.052, "site_moments_μB": {"Cu": 0.71, "O1": 0.05, "O3": 0.05}, "list_of_orders": [{"order": "spins opposed in all of the Cu–Cu pairs at 5.17 Å, none at 6.90 Å and all at 7.05 Å", "energy_meV_per_magnetic_atom": -0.1}, {"order": "spins opposed in all of the Cu–Cu pairs at 5.17 Å, none at 6.90 Å and none at 7.05 Å", "energy_meV_per_magnetic_atom": -0.1}, {"order": "spins opposed in none of the Cu–Cu pairs at 5.17 Å, all at 6.90 Å and none at 7.05 Å", "energy_meV_per_magnetic_atom": 0.0}, {"order": "spins opposed in none of the Cu–Cu pairs at 5.17 Å, none at 6.90 Å and all at 7.05 Å", "energy_meV_per_magnetic_atom": 0.0}, {"order": "parallel spins", "energy_meV_per_magnetic_atom": 0}]}, "structure": {"cell": {"a": 5.175, "b": 6.902, "c": 7.05, "alpha": 107.83, "beta": 94.59, "gamma": 107}, "sites": [["Li", "2i", 0.3433, 0.2766, 0.4332], ["Cu", "1a", 0, 0, 0], ["P", "2i", 0.1346, 0.5774, 0.7707], ["P", "2i", 0.3315, 0.7912, 0.207], ["O", "2i", 0.0348, 0.274, 0.2011], ["O", "2i", 0.0586, 0.6612, 0.265], ["O", "2i", 0.2804, 0.9911, 0.1896], ["O", "2i", 0.3017, 0.5623, 0.6102], ["O", "2i", 0.3297, 0.6386, 0.9833], ["O", "2i", 0.4176, 0.178, 0.6583]], "relaxed_in": "r²SCAN", "starting_structure": "a calculated one from the Alexandria database"}, "ground_state": {"method": "r²SCAN", "program": "dft", "energy_above_hull_meV_per_atom": 9}, "notes_on_the_results": {"notes": ["By their coarse meshes of k-points, the list's energies can be several meV off.", "The lowest orders that were compared lie within 1 meV per magnetic atom of each other, so in this method the crystal would order only below about 10 K, if at all, unless other pairs of spins couple more strongly.", "The magnetic order is undecided, since the lowest states are too close to rank with confidence. One of them has opposed spins and no net moment, and the values are for another.", "No state is clearly lower than this one, of those found from nine collinear starts. The list's distances and energies, per Cu, are from rougher runs with fewer k-points, on the structure relaxed from parallel spins. With the full k-points, and relaxed only where that promised a gain, the best other state lies 0.1 meV per Cu lower. That is so slight that parallel spins are shown by convention. The gap depends on the order: in r²SCAN and on the same k-points, another state, with opposed spins and no net moment, has a gap that is 0.07 eV wider. The list leaves out further states, from 0.0 up.", "Without a U, the gap in r²SCAN of a compound with moments on an open d shell can be several times too narrow."]}}